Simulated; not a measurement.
{"formula": "Pr2BiN", "space_group": "P4/nmm", "property": "orbital make-up of the electronic states", "method": {"name": "r²SCAN+rVV10, with Löwdin's projections of the states", "program": "our DFT code", "known_error": "In our tests on 61 crystals, our DFT code and VASP agreed within 0.05 eV on a centre and 1 point on a share nine times in ten, but another choice of orbitals often changes a share by 10 to 60% of itself, and typically moves a centre by 0.1 eV, or by 0.3 for an early metal's d and 0.7 for a metal's p."}, "notes": ["Our DFT code projects the states on free atoms' orbitals, made orthogonal by Löwdin's method, and our own script averages over energy, so counts and shares are approximate.", "A shell's centre is the mean energy of the middle 80% of its filled states, over all its element's atoms, and its marks are the means around their 10% and 90% points. Its count includes its share of the bonds, so a formally empty shell has one too.", "What a shell has below the lowest energy that is counted, as in the 2s bands of N, O and F, is left out, so its count can be short.", "Energies are from the Fermi level, and states are counted down to −12 eV, or −17 for Bi 6s. A shell may have gaps between its marks, so its centre is a mean and needn't be a level. Weight in a distant band can pull a mark far out, and the centre too.", "Densities of states are of both spins, and are converged to about 5%, except beside narrow peaks and in dips. Those at the Fermi level are averaged over about 0.1 eV, so beside a steep edge they take in its tail.", "The rest of the states lies in shells that aren't named, such as most elements' outer s, or in no orbital, as between the atoms. Most metals' empty p shells aren't projected on, so their neighbours' counts and shares take in part of that weight.", "The d shell of Pr is wide enough to take in part of the neighbours' states, so its weight in the filled states and at the Fermi level can be too high.", "These states are calculated without spin–orbit coupling, which would split Bi 6p.", "The remaining notes are on the crystal's structure and ground state.", "Pr is calculated as trivalent, with its 4f electrons held in the core, so their moment and levels are left out. Its PAW file is pslibrary's, regenerated with an added f projector that was set by agreement with VASP.", "The ground state's values with spin–orbit coupling are our DFT code's without it, plus the changes that VASP finds in r²SCAN, since our DFT code can't add it with our PAW files that hold 4f electrons in the core."], "caution": "The crystal's structure or ground state is in some doubt; see the notes after the results.", "values": {"filled_shells": {"Pr 5d": {"electrons_per_atom": 1.7, "centre_eV": -2.45, "lower_mark_eV": -5.1, "upper_mark_eV": -1.1}, "Bi 6s": {"electrons_per_atom": 1.7, "centre_eV": -10.41, "lower_mark_eV": -10.6, "upper_mark_eV": -10.2}, "Bi 6p": {"electrons_per_atom": 3.8, "centre_eV": -1.84, "lower_mark_eV": -3.1, "upper_mark_eV": -0.8}, "N 2p": {"electrons_per_atom": 4.0, "centre_eV": -2.67, "lower_mark_eV": -3.7, "upper_mark_eV": -1.3}}, "states_at_the_fermi_level_per_eV_per_atom": 0.13, "mean_states_per_eV_per_atom_in_ranges_from_the_fermi_level": {"−1.5 to 0 eV": 0.43, "−0.3 to 0 eV": 0.12, "0 to 0.3 eV": 0.097, "0 to 1.5 eV": 0.27}, "shares_at_the_fermi_level_percent": {"Bi 6p": 43, "Pr 5d": 37, "N 2p": 17, "the rest": 3}, "states_at_the_fermi_level_per_eV_per_atom_of_its_element": {"Pr 5d": 0.094, "Bi 6s": 0.001, "Bi 6p": 0.22, "N 2p": 0.089}}, "structure": {"origin_choice": 2, "cell": {"a": 4.751, "c": 9.429}, "sites": [["Pr", "2a", 0.75, 0.25, 0], ["Pr", "2c", 0.25, 0.25, 0.3272], ["Bi", "2c", 0.25, 0.25, 0.6951], ["N", "2c", 0.25, 0.25, 0.0835]], "relaxed_in": "r²SCAN+rVV10", "starting_structure": "a calculated one from the Materials Project"}, "ground_state": {"method": "r²SCAN+rVV10", "program": "our DFT code", "energy_above_hull_meV_per_atom": 7, "magnetic_order_without_4f_moments": "none"}, "notes_on_the_results": {"notes": ["Within 1.5 eV of the Fermi level the density of states, per eV and atom and averaged over about 0.1 eV, is highest (1.24) at the lower end of that range. Within 1.5 eV of the Fermi level it is lowest (0.096) at +0.15 eV.", "The remaining notes are on the crystal's structure and ground state.", "The ground state's bands, in r²SCAN+rVV10, touch or overlap only slightly, and that functional can close a real gap."]}, "run_times": {"this_property": ["Our DFT code, r²SCAN+rVV10 single point with density of states (8 atoms, 256 k-points, 1,372-point k-mesh for the density of states): 18 s on 16 vCPUs (AMD EPYC)."]}}